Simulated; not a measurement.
{"formula": "C11H10Cl2N2NiO", "space_group": "P-1", "property": "Bader charges", "method": {"name": "r²SCAN+rVV10, with Bader's analysis of the density", "program": "our DFT code", "known_error": "In our tests on over 100 crystals, our DFT code's and VASP's mean charges of an element differed by 0.01 e in the median, and by about 0.3 e at most, in perchlorates, where our DFT code's match a calculation with all the electrons."}, "notes": ["Sites are numbered by element in the order of the structure's list, and are given only where an element's atoms differ by 0.05 e or more.", "A Bader charge is not an oxidation state: in a salt it's usually smaller, and in an alloy it also counts how the atoms share the space.", "Our own script averages the atoms' charges, and gives any maximum of the density on a bond between two like atoms of a non-metal or metalloid to those atoms.", "The remaining notes are on the crystal's structure and ground state.", "Without a U, the gap in r²SCAN+rVV10 of a compound with moments on an open d shell can be several times too narrow.", "r²SCAN+rVV10 can choose the wrong magnetic order, or give one to a crystal that really has none."], "caution": "The crystal's structure or ground state is in some doubt; see the notes after the results.", "values": {"mean_charges_e": {"N": -1.28, "H": 0.1, "Ni": 1.14, "C": 0.26, "O": -1.16, "Cl": -0.65}, "charges_of_unlike_sites_e": {"N1": -1.32, "N2": -1.25, "H1": 0.12, "H2": 0.12, "H3": 0.07, "H4": 0.09, "H5": 0.09, "H6": 0.14, "H7": 0.1, "H8": 0.08, "H9": 0.12, "H10": 0.12, "C1": 0.51, "C2": 0.54, "C3": 0.71, "C4": -0.01, "C5": 0.0, "C6": -0.01, "C7": 0.0, "C8": 0.38, "C9": -0.01, "C10": 0.39, "C11": 0.35, "Cl1": -0.69, "Cl2": -0.62}, "mean_basin_volumes_Å3": {"N": 12.8, "H": 6.1, "Ni": 11.2, "C": 10.4, "O": 14.8, "Cl": 29.9}}, "structure": {"cell": {"a": 7.794, "b": 8.738, "c": 9.658, "alpha": 75.39, "beta": 70.25, "gamma": 70.27}, "sites": [["N", "2i", 0.004, 0.1753, 0.139], ["N", "2i", 0.208, 0.1152, 0.8696], ["H", "2i", 0.037, 0.8783, 0.6345], ["H", "2i", 0.0121, 0.3067, 0.7798], ["H", "2i", 0.1804, 0.3443, 0.2784], ["H", "2i", 0.2447, 0.0481, 0.4587], ["H", "2i", 0.2802, 0.5295, 0.0492], ["H", "2i", 0.2273, 0.5574, 0.4191], ["H", "2i", 0.3393, 0.656, 0.5783], ["H", "2i", 0.3653, 0.9517, 0.7183], ["H", "2i", 0.4593, 0.4704, 0.7912], ["H", "2i", 0.4783, 0.087, 0.7317], ["Ni", "2i", 0.264, 1.0113, 0.0674], ["C", "2i", 0.064, 0.7302, 0.9754], ["C", "2i", 0.0954, 0.7977, 0.7228], ["C", "2i", 0.0549, 0.2326, 0.8777], ["C", "2i", 0.2311, 0.6032, 0.9543], ["C", "2i", 0.2166, 0.3185, 0.3817], ["C", "2i", 0.2641, 0.6727, 0.6928], ["C", "2i", 0.2509, 0.1633, 0.4759], ["C", "2i", 0.2402, 0.4272, 0.4473], ["C", "2i", 0.3317, 0.5722, 0.8103], ["C", "2i", 0.294, 0.188, 0.5922], ["C", "2i", 0.3433, 0.0799, 0.7256], ["O", "2i", 0.289, 0.35, 0.5754], ["Cl", "2i", 0.2277, 0.8418, 0.2907], ["Cl", "2i", 0.4479, 0.1836, 0.0415]], "relaxed_in": "r²SCAN+rVV10", "starting_structure": "a measured one from the Crystallography Open Database"}, "ground_state": {"method": "r²SCAN+rVV10", "program": "our DFT code", "energy_above_hull_meV_per_atom": 270, "magnetic_order": "ferromagnetic", "kind_of_order_is_decided_in_this_method": false}, "notes_on_the_results": {"notes": ["The remaining notes are on the crystal's structure and ground state.", "Its volume ends 6% smaller than in the measured structure from which it began. The calculation leaves out thermal and zero-point expansion.", "The magnetic order is undecided, since the lowest states are too close to rank with confidence.", "The gap depends on the order: in r²SCAN+rVV10 and on the same k-points, another state, with opposed spins and no net moment, has a gap that is 0.09 eV wider."]}, "run_times": {"this_property": ["Our DFT code, r²SCAN+rVV10 single point with Bader charges (54 atoms, 80 k-points, spin-polarised): 5.2 min on 16 vCPUs (Intel Xeon)."]}}